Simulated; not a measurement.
{"formula": "Ag2MoI4O14", "space_group": "C2/c", "property": "the band gap in LAK, TASK, mTASK or HLE17, semilocal stand-ins for a hybrid", "method": {"name": "a meta-GGA made for gaps, starting from the crystal as relaxed in r²SCAN", "program": "VASP 6.6.1", "settings": {"functional": "TASK"}, "run_in": "TASK", "in_general": "Each meta-GGA is self-consistent on the ground state's structure and magnetic order, without spin–orbit coupling. Against measured gaps, our mean signed errors for s–p semiconductors and for insulators over 4.5 eV were: TASK +0.1 and −0.5 eV, mTASK +0.4 and +0.5, LAK −0.2 and −2.4, HLE17 −0.3 and −1.7, and r²SCAN −0.6 and −2.5. All were low for oxides with empty d shells, and TASK averaged −0.7 in oxides and fluorides. VASP gives the levels, and our own scripts find the band edges. Any check in GPAW calls Libxc through a wrapper of our own for LAK and HLE17, and makes some of its PAW files afresh."}, "structure": {"cell": {"a": 12.571, "b": 5.702, "c": 17.516, "beta": 99.07}, "sites": [["Ag", "8f", 0.1747, -0.0014, 0.4615], ["Mo", "4e", 0, 0.9264, 0.25], ["I", "8f", 0.0435, 0.4134, 0.5886], ["I", "8f", 0.2125, 0.5048, 0.8265], ["O", "8f", 0.0128, 0.151, 0.8592], ["O", "8f", 0.0493, 0.3062, 0.9976], ["O", "8f", 0.1093, 0.1107, 0.2552], ["O", "8f", 0.1146, 0.3707, 0.7491], ["O", "8f", 0.1224, 0.3899, 0.3907], ["O", "8f", 0.1619, 0.2553, 0.5681], ["O", "8f", 0.2362, 0.2547, 0.1213]], "relaxed_in": "r²SCAN", "starting_structure": "a measured one from the Crystallography Open Database"}, "values": {"band_gap_in_TASK_in_eV": 2.27, "excess_of_the_least_direct_gap_over_the_band_gap_in_TASK_in_eV": 0.08}, "notes_on_the_results": {"notes": ["Band gap in TASK, by VASP, on the structure that r²SCAN gave: 2.27 eV, indirect, from the zone-boundary point k = (1, 0, 0) to Γ. The least direct gap is 2.35 eV, at a point near k = (0.86, 0, −0.04). Here k is in the reciprocal axes of the conventional cell.", "Band gap in r²SCAN itself, by our DFT code in the ground state: 2.12 eV, indirect, from the zone-boundary point k = (1, 0, 0) to a point near k = (0.07, 0.46, −0.01)."]}, "run_times": {"this_calculation": ["VASP, TASK ground state and band-edge search (42 atoms, 15 k-points): 35 min on 16 vCPUs (Intel Xeon)."]}}